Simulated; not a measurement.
{"formula": "SrSc2Si3O10", "space_group": "P2_1/m", "property": "shifts of the vibrations at Γ with pressure", "method": {"name": "harmonic modes at Γ, from force constants by perturbation theory in r²SCAN, in cells with 2% less and more volume, with the shape and atoms relaxed", "program": "The DFT code, with our own scripts for the modes and their slopes", "known_error": "In our tests on 14 insulators without moments, half of 62 measured slopes, all under 10 cm⁻¹ per GPa, were met within 0.4, and nine in ten within 1.1."}, "notes": ["A Grüneisen parameter is −d ln ν/d ln V, and a slope is that times the frequency over the bulk modulus, both at zero pressure and 0 K.", "In our tests, two codes' Grüneisen parameters differed by up to 0.15 for lines above 170 cm⁻¹, and mostly by up to 0.4 for those from 90 to 150, and none under 90 was compared. For a line near 90 cm⁻¹ that pressure softens fast, they were −5.9 and −4.4.", "Polar modes are taken at their transverse frequencies.", "The cell's angles change too, so the axes' changes needn't add up to the volume's.", "The remaining notes are on the crystal's structure and ground state.", "The gap in r²SCAN is typically 20 to 30% too narrow, by our tests."], "values": {"highest_mode_slope_cm-1_per_GPa": 3.6, "highest_mode_gruneisen_parameter": 0.39, "least_gruneisen_parameter_of_modes_from_50_cm-1": -1.4, "modes": [{"frequency_cm-1": 93, "symmetry": "Au", "allowed_in": "infrared", "gruneisen_parameter": 1.4, "slope_cm-1_per_GPa": 1.1, "kinetic_energy_and_motion": "O 45%, Sc 27%, Si 19%"}, {"frequency_cm-1": 96, "symmetry": "Ag", "allowed_in": "Raman", "gruneisen_parameter": -0.1, "slope_cm-1_per_GPa": -0.1, "kinetic_energy_and_motion": "Sr 78%"}, {"frequency_cm-1": 108, "symmetry": "Ag", "allowed_in": "Raman", "gruneisen_parameter": 1.7, "slope_cm-1_per_GPa": 1.6, "kinetic_energy_and_motion": "Sr 80%"}, {"frequency_cm-1": 109, "symmetry": "Au", "allowed_in": "infrared", "gruneisen_parameter": 0.3, "slope_cm-1_per_GPa": 0.3, "kinetic_energy_and_motion": "O 66%, Sc 16%"}, {"frequency_cm-1": 116, "symmetry": "Bg", "allowed_in": "Raman", "gruneisen_parameter": 1.4, "slope_cm-1_per_GPa": 1.4, "kinetic_energy_and_motion": "Sr 56%, O 25%"}, {"frequency_cm-1": 116, "symmetry": "Bu", "allowed_in": "infrared", "gruneisen_parameter": -0.3, "slope_cm-1_per_GPa": -0.3, "kinetic_energy_and_motion": "Sr 68%, O 21%"}, {"frequency_cm-1": 124, "symmetry": "Ag", "allowed_in": "Raman", "gruneisen_parameter": -1.4, "slope_cm-1_per_GPa": -1.5, "kinetic_energy_and_motion": "O 65%, Si 19%, Sc 15%; bends Si₃O₁₀ groups"}, {"frequency_cm-1": 137, "symmetry": "Bu", "allowed_in": "infrared", "gruneisen_parameter": 2.8, "slope_cm-1_per_GPa": 3.3, "kinetic_energy_and_motion": "Sr 70%, O 18%"}, {"frequency_cm-1": 137, "symmetry": "Bg", "allowed_in": "Raman", "gruneisen_parameter": -0.7, "slope_cm-1_per_GPa": -0.8, "kinetic_energy_and_motion": "O 82%; bends Si₃O₁₀ groups"}, {"frequency_cm-1": 140, "symmetry": "Au", "allowed_in": "infrared", "gruneisen_parameter": 1.1, "slope_cm-1_per_GPa": 1.3, "kinetic_energy_and_motion": "Sr 38%, O 37%, Sc 24%"}, {"frequency_cm-1": 155, "symmetry": "Au", "allowed_in": "infrared", "gruneisen_parameter": 2.5, "slope_cm-1_per_GPa": 3.4, "kinetic_energy_and_motion": "O 44%, Sr 25%, Sc 17%"}, {"frequency_cm-1": 159, "symmetry": "Bg", "allowed_in": "Raman", "gruneisen_parameter": 2.1, "slope_cm-1_per_GPa": 2.8, "kinetic_energy_and_motion": "O 54%, Sr 27%"}, {"frequency_cm-1": 160, "symmetry": "Ag", "allowed_in": "Raman", "gruneisen_parameter": 0.7, "slope_cm-1_per_GPa": 1.0, "kinetic_energy_and_motion": "O 36%, Sr 32%, Si 17%"}, {"frequency_cm-1": 173, "symmetry": "Bg", "allowed_in": "Raman", "gruneisen_parameter": 0.35, "slope_cm-1_per_GPa": 0.5, "kinetic_energy_and_motion": "O 53%, Si 26%, Sc 17%"}, {"frequency_cm-1": 174, "symmetry": "Ag", "allowed_in": "Raman", "gruneisen_parameter": 0.25, "slope_cm-1_per_GPa": 0.4, "kinetic_energy_and_motion": "O 76%, Si 17%"}, {"frequency_cm-1": 176, "symmetry": "Bu", "allowed_in": "infrared", "gruneisen_parameter": -1.02, "slope_cm-1_per_GPa": -1.6, "kinetic_energy_and_motion": "O 84%; bends Si₃O₁₀ groups"}, {"frequency_cm-1": 188, "symmetry": "Bg", "allowed_in": "Raman", "gruneisen_parameter": 0.72, "slope_cm-1_per_GPa": 1.2, "kinetic_energy_and_motion": "O 44%, Sc 37%, Si 16%"}, {"frequency_cm-1": 191, "symmetry": "Bu", "allowed_in": "infrared", "gruneisen_parameter": 1.74, "slope_cm-1_per_GPa": 2.9, "kinetic_energy_and_motion": "O 46%, Sc 34%; bends Si₃O₁₀ groups"}, {"frequency_cm-1": 202, "symmetry": "Ag", "allowed_in": "Raman", "gruneisen_parameter": 0.74, "slope_cm-1_per_GPa": 1.3, "kinetic_energy_and_motion": "O 72%; bends Si₃O₁₀ groups"}, {"frequency_cm-1": 217, "symmetry": "Bu", "allowed_in": "infrared", "gruneisen_parameter": 0.68, "slope_cm-1_per_GPa": 1.3, "kinetic_energy_and_motion": "O 80%, Si 16%; bends Si₃O₁₀ groups"}, {"frequency_cm-1": 227, "symmetry": "Bg", "allowed_in": "Raman", "gruneisen_parameter": 0.45, "slope_cm-1_per_GPa": 0.9, "kinetic_energy_and_motion": "Sc 54%, O 25%, Si 20%"}, {"frequency_cm-1": 244, "symmetry": "Au", "allowed_in": "infrared", "gruneisen_parameter": 0.71, "slope_cm-1_per_GPa": 1.5, "kinetic_energy_and_motion": "O 58%, Sc 33%"}, {"frequency_cm-1": 244, "symmetry": "Bg", "allowed_in": "Raman", "gruneisen_parameter": 0.74, "slope_cm-1_per_GPa": 1.6, "kinetic_energy_and_motion": "Sc 49%, O 41%"}, {"frequency_cm-1": 252, "symmetry": "Ag", "allowed_in": "Raman", "gruneisen_parameter": 0.34, "slope_cm-1_per_GPa": 0.8, "kinetic_energy_and_motion": "O 49%, Sc 26%, Si 23%"}, {"frequency_cm-1": 252, "symmetry": "Au", "allowed_in": "infrared", "gruneisen_parameter": 0.24, "slope_cm-1_per_GPa": 0.5, "kinetic_energy_and_motion": "O 64%, Sc 30%"}, {"frequency_cm-1": 262, "symmetry": "Ag", "allowed_in": "Raman", "gruneisen_parameter": 1.09, "slope_cm-1_per_GPa": 2.5, "kinetic_energy_and_motion": "O 65%, Sc 28%"}, {"frequency_cm-1": 266, "symmetry": "Bu", "allowed_in": "infrared", "gruneisen_parameter": 0.65, "slope_cm-1_per_GPa": 1.5, "kinetic_energy_and_motion": "O 88%"}, {"frequency_cm-1": 272, "symmetry": "Bg", "allowed_in": "Raman", "gruneisen_parameter": 1.38, "slope_cm-1_per_GPa": 3.2, "kinetic_energy_and_motion": "O 61%, Sc 29%"}, {"frequency_cm-1": 280, "symmetry": "Ag", "allowed_in": "Raman", "gruneisen_parameter": 1.38, "slope_cm-1_per_GPa": 3.3, "kinetic_energy_and_motion": "O 59%, Sc 28%; bends Si₃O₁₀ groups"}, {"frequency_cm-1": 281, "symmetry": "Au", "allowed_in": "infrared", "gruneisen_parameter": 1.22, "slope_cm-1_per_GPa": 3.0, "kinetic_energy_and_motion": "O 82%; bends Si₃O₁₀ groups"}, {"frequency_cm-1": 288, "symmetry": "Bu", "allowed_in": "infrared", "gruneisen_parameter": 0.97, "slope_cm-1_per_GPa": 2.4, "kinetic_energy_and_motion": "O 51%, Sc 43%"}, {"frequency_cm-1": 293, "symmetry": "Au", "allowed_in": "infrared", "gruneisen_parameter": 0.37, "slope_cm-1_per_GPa": 0.9, "kinetic_energy_and_motion": "Sc 45%, O 40%"}, {"frequency_cm-1": 293, "symmetry": "Ag", "allowed_in": "Raman", "gruneisen_parameter": 0.89, "slope_cm-1_per_GPa": 2.3, "kinetic_energy_and_motion": "Sc 47%, O 41%"}, {"frequency_cm-1": 299, "symmetry": "Bg", "allowed_in": "Raman", "gruneisen_parameter": 1.6, "slope_cm-1_per_GPa": 4.1, "kinetic_energy_and_motion": "O 59%, Sc 31%; bends Si₃O₁₀ groups"}, {"frequency_cm-1": 316, "symmetry": "Bu", "allowed_in": "infrared", "gruneisen_parameter": 0.63, "slope_cm-1_per_GPa": 1.7, "kinetic_energy_and_motion": "O 56%, Si 30%; bends Si₃O₁₀ groups"}, {"frequency_cm-1": 333, "symmetry": "Ag", "allowed_in": "Raman", "gruneisen_parameter": 1.13, "slope_cm-1_per_GPa": 3.2, "kinetic_energy_and_motion": "Sc 48%, O 43%"}, {"frequency_cm-1": 335, "symmetry": "Au", "allowed_in": "infrared", "gruneisen_parameter": 1.04, "slope_cm-1_per_GPa": 3.0, "kinetic_energy_and_motion": "O 59%, Sc 35%; bends Si₃O₁₀ groups"}, {"frequency_cm-1": 342, "symmetry": "Bu", "allowed_in": "infrared", "gruneisen_parameter": 0.58, "slope_cm-1_per_GPa": 1.7, "kinetic_energy_and_motion": "O 45%, Sc 40%"}, {"frequency_cm-1": 352, "symmetry": "Bg", "allowed_in": "Raman", "gruneisen_parameter": 1.22, "slope_cm-1_per_GPa": 3.7, "kinetic_energy_and_motion": "O 96%; bends Si₃O₁₀ groups"}, {"frequency_cm-1": 354, "symmetry": "Au", "allowed_in": "infrared", "gruneisen_parameter": 1.61, "slope_cm-1_per_GPa": 4.9, "kinetic_energy_and_motion": "O 86%; bends Si₃O₁₀ groups"}, {"frequency_cm-1": 354, "symmetry": "Bu", "allowed_in": "infrared", "gruneisen_parameter": 0.87, "slope_cm-1_per_GPa": 2.7, "kinetic_energy_and_motion": "O 57%, Sc 36%"}, {"frequency_cm-1": 362, "symmetry": "Ag", "allowed_in": "Raman", "gruneisen_parameter": 1.06, "slope_cm-1_per_GPa": 3.3, "kinetic_energy_and_motion": "O 79%; bends Si₃O₁₀ groups"}, {"frequency_cm-1": 363, "symmetry": "Bu", "allowed_in": "infrared", "gruneisen_parameter": 0.35, "slope_cm-1_per_GPa": 1.1, "kinetic_energy_and_motion": "O 77%, Si 19%; bends Si₃O₁₀ groups"}, {"frequency_cm-1": 374, "symmetry": "Bg", "allowed_in": "Raman", "gruneisen_parameter": 1.46, "slope_cm-1_per_GPa": 4.7, "kinetic_energy_and_motion": "O 69%, Sc 16%, Si 16%; bends Si₃O₁₀ groups"}, {"frequency_cm-1": 376, "symmetry": "Ag", "allowed_in": "Raman", "gruneisen_parameter": 0.42, "slope_cm-1_per_GPa": 1.4, "kinetic_energy_and_motion": "O 84%; bends Si₃O₁₀ groups"}, {"frequency_cm-1": 381, "symmetry": "Au", "allowed_in": "infrared", "gruneisen_parameter": 1.14, "slope_cm-1_per_GPa": 3.8, "kinetic_energy_and_motion": "O 86%; bends Si₃O₁₀ groups"}, {"frequency_cm-1": 381, "symmetry": "Bu", "allowed_in": "infrared", "gruneisen_parameter": 1.05, "slope_cm-1_per_GPa": 3.4, "kinetic_energy_and_motion": "O 73%, Sc 20%; bends Si₃O₁₀ groups"}, {"frequency_cm-1": 400, "symmetry": "Bg", "allowed_in": "Raman", "gruneisen_parameter": 1.11, "slope_cm-1_per_GPa": 3.8, "kinetic_energy_and_motion": "O 94%; bends Si₃O₁₀ groups"}, {"frequency_cm-1": 409, "symmetry": "Ag", "allowed_in": "Raman", "gruneisen_parameter": 1.45, "slope_cm-1_per_GPa": 5.1, "kinetic_energy_and_motion": "O 87%; bends Si₃O₁₀ groups"}, {"frequency_cm-1": 427, "symmetry": "Bg", "allowed_in": "Raman", "gruneisen_parameter": 1.16, "slope_cm-1_per_GPa": 4.3, "kinetic_energy_and_motion": "O 79%; bends Si₃O₁₀ groups"}, {"frequency_cm-1": 427, "symmetry": "Au", "allowed_in": "infrared", "gruneisen_parameter": 1.09, "slope_cm-1_per_GPa": 4.0, "kinetic_energy_and_motion": "O 86%; bends Si₃O₁₀ groups"}, {"frequency_cm-1": 447, "symmetry": "Ag", "allowed_in": "Raman", "gruneisen_parameter": 0.89, "slope_cm-1_per_GPa": 3.4, "kinetic_energy_and_motion": "O 72%, Si 18%; bends Si₃O₁₀ groups"}, {"frequency_cm-1": 452, "symmetry": "Bu", "allowed_in": "infrared", "gruneisen_parameter": 0.67, "slope_cm-1_per_GPa": 2.6, "kinetic_energy_and_motion": "O 68%, Si 25%; bends Si₃O₁₀ groups"}, {"frequency_cm-1": 469, "symmetry": "Au", "allowed_in": "infrared", "gruneisen_parameter": 0.58, "slope_cm-1_per_GPa": 2.3, "kinetic_energy_and_motion": "O 57%, Si 27%, Sc 15%; bends Si₃O₁₀ groups"}, {"frequency_cm-1": 475, "symmetry": "Ag", "allowed_in": "Raman", "gruneisen_parameter": 0.33, "slope_cm-1_per_GPa": 1.3, "kinetic_energy_and_motion": "O 69%, Si 24%; bends Si₃O₁₀ groups"}, {"frequency_cm-1": 479, "symmetry": "Au", "allowed_in": "infrared", "gruneisen_parameter": 0.71, "slope_cm-1_per_GPa": 2.9, "kinetic_energy_and_motion": "O 64%, Si 26%; bends Si₃O₁₀ groups"}, {"frequency_cm-1": 480, "symmetry": "Bg", "allowed_in": "Raman", "gruneisen_parameter": 0.81, "slope_cm-1_per_GPa": 3.4, "kinetic_energy_and_motion": "O 76%, Si 19%; bends Si₃O₁₀ groups"}, {"frequency_cm-1": 483, "symmetry": "Bu", "allowed_in": "infrared", "gruneisen_parameter": 0.61, "slope_cm-1_per_GPa": 2.5, "kinetic_energy_and_motion": "O 59%, Si 24%, Sc 17%; bends Si₃O₁₀ groups"}, {"frequency_cm-1": 507, "symmetry": "Ag", "allowed_in": "Raman", "gruneisen_parameter": 0.53, "slope_cm-1_per_GPa": 2.3, "kinetic_energy_and_motion": "O 61%, Si 25%; bends Si₃O₁₀ groups"}, {"frequency_cm-1": 512, "symmetry": "Bg", "allowed_in": "Raman", "gruneisen_parameter": 0.48, "slope_cm-1_per_GPa": 2.1, "kinetic_energy_and_motion": "O 68%, Si 25%; bends Si₃O₁₀ groups"}, {"frequency_cm-1": 513, "symmetry": "Bu", "allowed_in": "infrared", "gruneisen_parameter": 0.38, "slope_cm-1_per_GPa": 1.7, "kinetic_energy_and_motion": "O 74%, Si 24%; bends Si₃O₁₀ groups"}, {"frequency_cm-1": 542, "symmetry": "Bu", "allowed_in": "infrared", "gruneisen_parameter": 0.79, "slope_cm-1_per_GPa": 3.7, "kinetic_energy_and_motion": "O 78%, Si 16%; bends Si₃O₁₀ groups"}, {"frequency_cm-1": 544, "symmetry": "Au", "allowed_in": "infrared", "gruneisen_parameter": 0.6, "slope_cm-1_per_GPa": 2.8, "kinetic_energy_and_motion": "O 73%, Si 22%; bends Si₃O₁₀ groups"}, {"frequency_cm-1": 547, "symmetry": "Bg", "allowed_in": "Raman", "gruneisen_parameter": 0.46, "slope_cm-1_per_GPa": 2.2, "kinetic_energy_and_motion": "O 76%, Si 18%; bends Si₃O₁₀ groups"}, {"frequency_cm-1": 553, "symmetry": "Ag", "allowed_in": "Raman", "gruneisen_parameter": 0.45, "slope_cm-1_per_GPa": 2.1, "kinetic_energy_and_motion": "O 74%, Si 22%; bends Si₃O₁₀ groups"}, {"frequency_cm-1": 553, "symmetry": "Au", "allowed_in": "infrared", "gruneisen_parameter": 1.01, "slope_cm-1_per_GPa": 4.8, "kinetic_energy_and_motion": "O 97%; bends Si₃O₁₀ groups"}, {"frequency_cm-1": 566, "symmetry": "Ag", "allowed_in": "Raman", "gruneisen_parameter": 0.5, "slope_cm-1_per_GPa": 2.5, "kinetic_energy_and_motion": "O 73%, Si 20%; bends Si₃O₁₀ groups"}, {"frequency_cm-1": 580, "symmetry": "Bu", "allowed_in": "infrared", "gruneisen_parameter": 0.65, "slope_cm-1_per_GPa": 3.3, "kinetic_energy_and_motion": "O 79%; bends Si₃O₁₀ groups"}, {"frequency_cm-1": 586, "symmetry": "Bg", "allowed_in": "Raman", "gruneisen_parameter": 0.84, "slope_cm-1_per_GPa": 4.3, "kinetic_energy_and_motion": "O 80%; bends Si₃O₁₀ groups"}, {"frequency_cm-1": 675, "symmetry": "Bu", "allowed_in": "infrared", "gruneisen_parameter": 0.58, "slope_cm-1_per_GPa": 3.4, "kinetic_energy_and_motion": "O 58%, Si 41%; stretches Si–O symmetrically"}, {"frequency_cm-1": 679, "symmetry": "Ag", "allowed_in": "Raman", "gruneisen_parameter": 0.53, "slope_cm-1_per_GPa": 3.1, "kinetic_energy_and_motion": "O 55%, Si 45%; stretches Si–O symmetrically"}, {"frequency_cm-1": 712, "symmetry": "Au", "allowed_in": "infrared", "gruneisen_parameter": 0.37, "slope_cm-1_per_GPa": 2.3, "kinetic_energy_and_motion": "Si 60%, O 40%; stretches Si–O"}, {"frequency_cm-1": 718, "symmetry": "Bg", "allowed_in": "Raman", "gruneisen_parameter": 0.37, "slope_cm-1_per_GPa": 2.3, "kinetic_energy_and_motion": "Si 60%, O 39%; stretches Si–O"}, {"frequency_cm-1": 852, "symmetry": "Au", "allowed_in": "infrared", "gruneisen_parameter": 0.73, "slope_cm-1_per_GPa": 5.3, "kinetic_energy_and_motion": "O 70%, Si 30%; stretches Si–O"}, {"frequency_cm-1": 854, "symmetry": "Bu", "allowed_in": "infrared", "gruneisen_parameter": 0.75, "slope_cm-1_per_GPa": 5.5, "kinetic_energy_and_motion": "O 74%, Si 26%; stretches Si–O"}, {"frequency_cm-1": 879, "symmetry": "Ag", "allowed_in": "Raman", "gruneisen_parameter": 0.75, "slope_cm-1_per_GPa": 5.7, "kinetic_energy_and_motion": "O 88%; stretches Si–O symmetrically"}, {"frequency_cm-1": 892, "symmetry": "Bu", "allowed_in": "infrared", "gruneisen_parameter": 0.74, "slope_cm-1_per_GPa": 5.7, "kinetic_energy_and_motion": "O 71%, Si 29%; stretches Si–O"}, {"frequency_cm-1": 897, "symmetry": "Au", "allowed_in": "infrared", "gruneisen_parameter": 0.65, "slope_cm-1_per_GPa": 5.0, "kinetic_energy_and_motion": "O 71%, Si 29%; stretches Si–O"}, {"frequency_cm-1": 897, "symmetry": "Bg", "allowed_in": "Raman", "gruneisen_parameter": 0.62, "slope_cm-1_per_GPa": 4.8, "kinetic_energy_and_motion": "O 85%, Si 15%; stretches Si–O"}, {"frequency_cm-1": 917, "symmetry": "Bg", "allowed_in": "Raman", "gruneisen_parameter": 0.72, "slope_cm-1_per_GPa": 5.7, "kinetic_energy_and_motion": "O 62%, Si 38%; stretches Si–O antisymmetrically"}, {"frequency_cm-1": 919, "symmetry": "Ag", "allowed_in": "Raman", "gruneisen_parameter": 0.75, "slope_cm-1_per_GPa": 6.0, "kinetic_energy_and_motion": "O 60%, Si 40%; stretches Si–O antisymmetrically"}, {"frequency_cm-1": 935, "symmetry": "Bu", "allowed_in": "infrared", "gruneisen_parameter": 1.0, "slope_cm-1_per_GPa": 8.0, "kinetic_energy_and_motion": "O 55%, Si 45%; stretches Si–O antisymmetrically"}, {"frequency_cm-1": 936, "symmetry": "Ag", "allowed_in": "Raman", "gruneisen_parameter": 0.96, "slope_cm-1_per_GPa": 7.8, "kinetic_energy_and_motion": "O 56%, Si 44%; stretches Si–O antisymmetrically"}, {"frequency_cm-1": 969, "symmetry": "Bu", "allowed_in": "infrared", "gruneisen_parameter": 0.68, "slope_cm-1_per_GPa": 5.7, "kinetic_energy_and_motion": "O 73%, Si 27%; stretches Si–O symmetrically"}, {"frequency_cm-1": 971, "symmetry": "Ag", "allowed_in": "Raman", "gruneisen_parameter": 0.57, "slope_cm-1_per_GPa": 4.8, "kinetic_energy_and_motion": "O 69%, Si 31%; stretches Si–O"}, {"frequency_cm-1": 973, "symmetry": "Bg", "allowed_in": "Raman", "gruneisen_parameter": 0.75, "slope_cm-1_per_GPa": 6.3, "kinetic_energy_and_motion": "O 57%, Si 43%; stretches Si–O antisymmetrically"}, {"frequency_cm-1": 977, "symmetry": "Ag", "allowed_in": "Raman", "gruneisen_parameter": 0.8, "slope_cm-1_per_GPa": 6.8, "kinetic_energy_and_motion": "O 61%, Si 38%; stretches Si–O"}, {"frequency_cm-1": 993, "symmetry": "Au", "allowed_in": "infrared", "gruneisen_parameter": 0.42, "slope_cm-1_per_GPa": 3.6, "kinetic_energy_and_motion": "O 68%, Si 32%; stretches Si–O antisymmetrically"}, {"frequency_cm-1": 1008, "symmetry": "Au", "allowed_in": "infrared", "gruneisen_parameter": 0.35, "slope_cm-1_per_GPa": 3.0, "kinetic_energy_and_motion": "O 69%, Si 31%; stretches Si–O antisymmetrically"}, {"frequency_cm-1": 1017, "symmetry": "Bu", "allowed_in": "infrared", "gruneisen_parameter": 0.29, "slope_cm-1_per_GPa": 2.5, "kinetic_energy_and_motion": "O 76%, Si 24%; stretches Si–O"}, {"frequency_cm-1": 1033, "symmetry": "Ag", "allowed_in": "Raman", "gruneisen_parameter": 0.04, "slope_cm-1_per_GPa": 0.4, "kinetic_energy_and_motion": "O 83%, Si 17%; stretches Si–O"}, {"frequency_cm-1": 1034, "symmetry": "Bg", "allowed_in": "Raman", "gruneisen_parameter": 0.07, "slope_cm-1_per_GPa": 0.7, "kinetic_energy_and_motion": "O 75%, Si 24%; stretches Si–O antisymmetrically"}, {"frequency_cm-1": 1075, "symmetry": "Bu", "allowed_in": "infrared", "gruneisen_parameter": 0.39, "slope_cm-1_per_GPa": 3.6, "kinetic_energy_and_motion": "O 64%, Si 36%; stretches Si–O"}], "bulk_modulus_GPa": 116, "percent_change_of_axes_for_1_percent_of_volume": {"a": 0.29, "b": 0.43, "c": 0.27}}, "structure": {"cell": {"a": 5.24, "b": 11.729, "c": 6.527, "beta": 106.1}, "sites": [["Sr", "2e", 0.2415, 0.25, 0.0029], ["Sc", "4f", 0.1545, 0.6018, 0.6758], ["Si", "2e", 0.4213, 0.25, 0.5288], ["Si", "4f", 0.3034, 0.5524, 0.2006], ["O", "2e", 0.1241, 0.25, 0.3687], ["O", "2e", 0.6509, 0.25, 0.407], ["O", "4f", 0.1167, 0.5389, 0.3632], ["O", "4f", 0.1322, 0.614, 0.9846], ["O", "4f", 0.4481, 0.141, 0.6884], ["O", "4f", 0.4517, 0.0655, 0.1818]], "relaxed_in": "r²SCAN", "starting_structure": "a guess, made by putting other elements into another crystal's structure, and relaxing or resizing it with learned potentials"}, "ground_state": {"method": "r²SCAN", "program": "dft", "energy_above_hull_meV_per_atom": 0, "magnetic_order": "none"}, "notes_on_the_results": {"notes": ["A separate calculation of its harmonic spectrum, by frozen waves, found no imaginary mode at its own wavevectors."]}, "run_times": {"this_property": ["r²SCAN relaxation in a fixed cell, 7 runs (32 atoms, 96 k-points): from 19 s (2 steps) to 37 s (5 steps) on 16 vCPUs (AMD EPYC), summing to 3.7 min.", "r²SCAN DFPT Γ-point phonons with their ground state, 3 runs (32 atoms, 24 k-points): 82 s to 1.7 min each on 16 vCPUs (Intel Xeon), summing to 4.7 min.", "Together these used 2.2 vCPU-hours."]}}